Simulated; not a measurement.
{"formula": "KBeAs", "space_group": "P-6m2", "property": "spin–orbit splittings at the band edges", "method": {"name": "r²SCAN with spin–orbit coupling", "program": "dft", "known_error": "In our tests on 11 semiconductors with no atom heavier than tellurium, r²SCAN's split-off energies were typically 5% under the measured ones (in Carrier and Wei, arXiv:cond-mat/0403409), while its gaps are usually too narrow, and its spin splittings have had only one test against measurement (Sakano et al., arXiv:1205.3005)."}, "notes": ["The bands, and so the gap, were made self-consistent with spin–orbit coupling, with no atom moved.", "The remaining notes are on the crystal's structure and ground state.", "The gap in r²SCAN is typically 20 to 30% too narrow, by our tests."], "caution": "The crystal's structure or ground state is in some doubt; see the notes after the results.", "values": {"r²SCAN_gap_without_the_coupling_eV": 1.3, "r²SCAN_gap_with_the_coupling_eV": 1.22, "valence_top_at": "A", "conduction_bottom_at": "L", "valence_spin_splitting_meV": 0, "valence_spin_splitting_coefficient_α_eV_Å": "under 0.05", "conduction_spin_splitting_meV": 0, "conduction_spin_splitting_coefficient_α_eV_Å": "under 0.05"}, "structure": {"cell": {"a": 3.873, "c": 5.231}, "sites": [["K", "1a", 0, 0, 0], ["Be", "1d", "1/3", "2/3", 0.5], ["As", "1f", "2/3", "1/3", 0.5]], "relaxed_in": "r²SCAN", "starting_structure": "a calculated one, made by putting other elements into a structure from the Materials Project or the Crystallography Open Database and relaxing it with the learned potential PET-OMat"}, "ground_state": {"method": "r²SCAN", "program": "dft", "energy_above_hull_meV_per_atom": 26, "magnetic_order": "none"}, "notes_on_the_results": {"notes": ["Without the coupling, neither edge is a threefold level that lies clear of the other bands, so no split-off energy is given.", "Spins at the valence edge: the band's two branches lie within 1 meV of each other. Near A they have no splitting that is linear in k, or one with a coefficient under 0.05 eV Å.", "Spins at the conduction edge: the band's two branches lie within 1 meV of each other. Near L they have no splitting that is linear in k, or one with a coefficient under 0.05 eV Å. The fit gives about 0.019, which is too small to be resolved here.", "The remaining notes are on the crystal's structure and ground state.", "The crystal lies 26 meV per atom above another structure of this formula, one from OQMD in space group Pnma."]}, "run_times": {"this_property": ["r²SCAN+SOC single point with band energies (3 atoms, 180 k-points, with a search for the band edges over many further k-points): 6 s on 4 vCPUs (AMD EPYC)."]}}